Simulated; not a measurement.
{"formula": "ScBO3", "space_group": "R-3c", "property": "point defect", "of": {"defect": "C on O's site"}, "method": {"name": "HSE06 supercell at one k-point, with the atoms held where r²SCAN left them after a search in PBEsol, and corrected for its size", "program": "VASP 6.6.1, with our DFT code for the band gap and the permittivities, and pydefect 0.10.1 for the correction", "known_error": "Only two deep acceptors' levels were checked, which were 0.06 and 0.13 eV deeper than measured."}, "notes": ["Charges from +4 to −2 were calculated, in a supercell of 80 atoms whose images lie 9.5 Å apart. There, at one mean-value k-point, away from Γ, VASP relaxed 21 defect structures with PBEsol, and then, with r²SCAN, the best at each charge that the defect held. A relaxation stops, often at its first step in the second functional, once it is predicted to gain under 4 meV more in the first or 8 meV in the second, and that gain is counted. One that runs out of steps may have up to 50 meV left. The size correction (after Kumagai and Oba) uses a static permittivity of 12.6 to 13.4 by axis.", "The remaining notes are on the crystal's structure and ground state.", "The gap in r²SCAN is typically 20 to 30% too narrow, by our tests."], "caution": "Some of these results are doubtful; see the notes after them.", "values": {"host_band_gap_eV": 6.3, "stable_charges": null, "transition_levels": [{"charges": "+4/+3", "above_valence_band_eV": 1.45, "below_conduction_band_eV": 4.85}, {"charges": "+3/+2", "above_valence_band_eV": 1.96, "below_conduction_band_eV": 4.34}, {"charges": "+2/+1", "above_valence_band_eV": 3.17, "below_conduction_band_eV": 3.13}, {"charges": "+1/-1", "above_valence_band_eV": null, "below_conduction_band_eV": null}, {"charges": "-1/-2", "above_valence_band_eV": 4.61, "below_conduction_band_eV": 1.69}]}, "structure": {"cell": {"a": 4.763, "c": 15.302}, "sites": [["Sc", "6b", 0, 0, 0], ["B", "6a", 0, 0, 0.25], ["O", "18e", 0.2893, 0, 0.25]], "relaxed_in": "r²SCAN", "starting_structure": "a measured one from the Crystallography Open Database"}, "ground_state": {"method": "r²SCAN", "program": "our DFT code", "energy_above_hull_meV_per_atom": 0, "magnetic_order": "none"}, "notes_on_the_results": {"notes": ["VASP then ran HSE06 on seven of the defect's structures and on the perfect cell, with the atoms held. Those are the states that were stable in r²SCAN or might become so, and the hybrid hasn't tested any other charge. The valence-band top is the perfect cell's highest level, moved by r²SCAN's step from its k-point to the true top, and the gap of 6.3 eV is HSE06's by our DFT code.", "The study in r²SCAN has these doubts. The closed shell at a charge of 0 came out unstable beside a stable open one, from whose structure it wasn't started. So a lower form or spin of it may have been missed, and its energy and levels aren't settled. That charge may be the lowest in mid-gap, so the energy there isn't settled. The hybrid ran only on its structures, so a level beside a charge of 0 isn't settled here either.", "As the Fermi level rises through the gap, the defect's charge seems to go from +4 to +3, then +2, then +1, then −1, then −2. (+4/+3) lies 1.45 eV above the valence-band top and 4.85 eV below the conduction-band bottom. (+3/+2) lies 1.96 eV above the valence-band top and 4.34 eV below the conduction-band bottom. (+2/+1) lies 3.17 eV above the valence-band top and 3.13 eV below the conduction-band bottom. (+1/−1) isn't settled, and came out 3.56 eV above the valence-band top and 2.74 eV below the conduction-band bottom. It takes more than one electron at once (negative U), and there the charge 0 lies 0.12 eV higher. (−1/−2) lies 4.61 eV above the valence-band top and 1.69 eV below the conduction-band bottom.", "Counting from the valence-band top, the study from r²SCAN's energies, in the same gap, has (+4/+3) at 1.41 eV; (+3/+2) at 1.99 eV; (+2/+1) at 2.97 eV; (+1/−1) at 3.41 eV; (−1/−2) at 4.52 eV. Not all of that study's levels are settled.", "At a charge of −2, it has 1 B at 1.46 Å and 2 Sc at 2.06 to 2.11 Å, where O had 1 B at 1.38 Å and 2 Sc at 2.13 Å, and lies 0.5 Å off the site. At a charge of −1, with one unpaired electron and 62% of the atoms' spin on one C, it has 1 B at 1.47 Å and 2 Sc at 2.12 Å, where O had 1 B at 1.38 Å and 2 Sc at 2.13 Å. At a charge of +1, with one unpaired electron and 58% of the atoms' spin on one C, it has 1 O at 1.46 Å, 1 B at 1.54 Å and 1 Sc at 2.25 Å, where O had 1 B at 1.38 Å and 2 Sc at 2.13 Å (of which 1 Sc is now 2.63 Å away), and lies 0.8 Å off the site. At a charge of +2, it has 2 O at 1.48 to 1.54 Å, 1 B at 1.54 Å and 1 Sc at 2.24 Å, where O had 1 B at 1.38 Å and 2 Sc at 2.13 Å (of which 1 Sc is now 3.67 Å away), and lies 1.5 Å off the site. At a charge of +3, with one unpaired electron and 57% of the atoms' spin on one C, it has 2 O at 1.41 Å and 1 B at 1.57 Å, where O had 1 B at 1.38 Å and 2 Sc at 2.13 Å (of which 2 Sc are now 2.51 to 3.85 Å away), and lies 1.7 Å off the site.", "At a charge of +4, HSE06 leaves a force of 0.8 eV/Å, net of any in the perfect cell, on an atom, so that state might gain up to some tenths of an eV by relaxing.", "No charge more positive than +4 was calculated, though it may reach one, so a level may be missing. Only the nearest neighbours are listed, so longer bonds may be left out.", "HSE06 often makes so wide a gap too narrow, by a few tenths of an eV or, in the widest, by over 2 eV, so levels may lie further from one edge or both than is given, and one just inside the true gap may be missed."]}, "run_times": {"this_property": ["Our DFT code, r²SCAN single point (10 atoms, 108 k-points): 5 s on 4 vCPUs (AMD EPYC).", "Our DFT code, HSE06 single point with band energies (10 atoms, 4×4×4 k-mesh, bands at 1 k-point): 11 s on 16 vCPUs (AMD EPYC).", "Our DFT code, r²SCAN single point with band energies (10 atoms, 196 k-points, bands at 4 k-points): 7 s on 4 vCPUs (AMD EPYC).", "Our DFT code, r²SCAN DFPT Γ-point phonons, permittivity and Born charges with their ground state (10 atoms, 108 k-points, further k-points of its own for the field's response): 11 s on 16 vCPUs (AMD EPYC).", "pydefect, finite-size charge corrections, 29 runs: 2 to 5 s each on 4 vCPUs, summing to 84 s.", "Its runs, timed or not, include those on the perfect crystal, and the semilocal search for the defect's structures."]}}